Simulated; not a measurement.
{"formula": "RbNaAgSb", "space_group": "P2_1/m", "property": "band gap", "method": {"name": "HSE06, without phonons or spin–orbit coupling, but for the values that name the coupling", "program": "dft", "known_error": "In our tests on 80 compounds of Cu or Ag, HSE06 missed the measured gap by 0.35 eV on average, and was usually too narrow."}, "notes": ["HSE06's band edges were sought on its k-mesh, at points where the ground state's bands lie at or near their edges, and where its own levels pointed to a narrower gap. So a place that symmetry doesn't fix is usually taken from those bands, and is only rough.", "The change that spin–orbit coupling makes to the gap is from HSE06 made self-consistent with it.", "Coordinates of k are in the reciprocal axes of the conventional cell."], "structure": {"cell": {"a": 5.871, "b": 5.812, "c": 7.546, "beta": 105.87}, "sites": [["Rb", "2e", 0.4198, 0.25, 0.8144], ["Na", "2e", 0.7923, 0.25, 0.5055], ["Ag", "2a", 0, 0, 0], ["Sb", "2e", 0.2121, 0.25, 0.3005]], "relaxed_in": "r²SCAN+rVV10", "starting_structure": "a calculated one from the Open Quantum Materials Database"}, "values": {"band_gap_eV": 1.07, "gap_type": "indirect", "valence_top_at": "zone-boundary point k = (0, 0, 0.5)", "conduction_bottom_at": "Γ", "least_direct_gap_eV": 1.47, "least_direct_gap_at": "near k = (0.02, 0, −0.29)", "band_gap_with_spin_orbit_eV": 0.99, "least_direct_gap_with_spin_orbit_eV": 1.37}, "ground_state": {"method": "r²SCAN+rVV10", "program": "dft", "energy_above_hull_meV_per_atom": 7, "band_gap_eV": 0.87, "band_gap_with_spin_orbit_eV": 0.8, "magnetic_order": "none"}, "run_times": {"this_property": ["HSE06 single point with band energies, 2 runs (8 atoms): 7 s (18 k-points, bands at 1 k-point) and 21 s (80 k-points, bands at 2 k-points) on 16 vCPUs (Intel Xeon).", "HSE06+SOC single point with band energies (8 atoms, 18 k-points, bands at 1 k-point): 48 s on 16 vCPUs (Intel Xeon).", "Together these used 20 vCPU-minutes."]}}